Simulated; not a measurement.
{"formula": "NbMoRh6", "space_group": "P4/mmm", "property": "electric field gradients and quadrupole couplings", "method": {"name": "r²SCAN", "program": "dft", "known_error": "In our tests on 74 crystals, 83 quadrupole couplings of various elements lay typically 10% from the measured ones, and within 25% four times in five, though small ones can be far off."}, "notes": ["The gradients are for atoms at rest. Vzz is the tensor's principal value of largest size. A coupling is the size of eQVzz/h, for the isotope's tabulated quadrupole moment Q (Stone, IAEA, INDC(NDS)-0833, 2021). A site's number counts its element's sites in the structure's order."], "caution": "Some of these results are doubtful; see the notes after them.", "values": {"sites": {"Nb": {"Vzz_1e21_V_per_m2": -0.68, "asymmetry": 0.0, "Vzz_axis": "along c", "isotope": "93Nb", "quadrupole_coupling_size_MHz": 5.28, "highest_NQR_line_MHz": 0.88}, "Mo": {"Vzz_1e21_V_per_m2": 0.75, "asymmetry": 0.0, "isotope": "95Mo", "quadrupole_coupling_size_MHz": 0.4, "highest_NQR_line_MHz": 0.12}, "Rh1": {"Vzz_1e21_V_per_m2": -2.6, "asymmetry": 0.77}, "Rh2": {"Vzz_1e21_V_per_m2": -2.56, "asymmetry": 0.04}}}, "structure": {"cell": {"a": 5.444, "c": 3.846}, "sites": [["Nb", "1a", 0, 0, 0], ["Mo", "1c", 0.5, 0.5, 0], ["Rh", "2f", 0, 0.5, 0], ["Rh", "4k", 0.2539, 0.2539, 0.5]], "relaxed_in": "r²SCAN", "starting_structure": "a calculated one from the Alexandria database"}, "ground_state": {"method": "r²SCAN", "program": "dft", "energy_above_hull_meV_per_atom": 30, "magnetic_order": "none"}, "notes_on_the_results": {"notes": ["At Nb, a coarser mesh of k-points changes the gradient by 6%.", "By Löwdin's projections, Nb's d orbitals hold 4.10 electrons, and dxy + dx²−y² − (dxz + dyz)/2 − dz² is −0.01, with z along the axis of Vzz. These counts move charge from anions to cations, so they compare only between sites with like neighbours, and to about 0.03 electron. A positive imbalance makes Vzz more positive, but uneven p orbitals, which aren't counted, often outweigh it.", "At Mo, Rh1 and Rh2, a coarser mesh of k-points may change the gradient by up to a quarter, or by 0.04 × 10²¹ V/m² where it is small."]}, "run_times": {"this_property": ["r²SCAN single point with electric field gradients (8 atoms, 3,388 k-points): 11 s on 16 vCPUs (AMD EPYC).", "r²SCAN single point with electric field gradients (8 atoms, 1,620 k-points): 30 s on 4 vCPUs (Intel Xeon).", "r²SCAN single point (8 atoms, 784 k-points): 26 s on 4 vCPUs (Intel Xeon).", "Together these used 6.7 vCPU-minutes."]}}